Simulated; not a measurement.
{"formula": "Cu2SnTe2", "space_group": "C2/c", "property": "Mössbauer parameters", "of": {"nucleus": "119Sn"}, "method": {"name": "r²SCAN+rVV10", "program": "dft", "known_error": "In our tests its isomer shifts missed 27 measured ones by 0.12 mm/s on average, and its splittings were typically a quarter off, and too large for tin(II)."}, "notes": ["The parameters are for atoms at rest. Velocities are for the γ ray of 23.87 keV. The splitting has the sign of eQVzz, for the excited level's tabulated quadrupole moment Q of −132 mb (Stone, IAEA, INDC(NDS)-0833, 2021).", "The isomer shift is against CaSnO₃ or SnO₂, from the density at the nucleus by a straight line that is fitted to the measured shifts of 27 sites. How well it ranks similar crystals hasn't been tested.", "Spin–orbit coupling is left out, which can move the gradients at and beside Sn and Te. In our tests it moved some heavy elements' by next to nothing, and Bi's in Bi₂Se₃ by over half.", "The remaining notes are on the crystal's structure and ground state.", "r²SCAN+rVV10 puts Cu's and Ag's filled d levels too high, so such a compound's gap is typically 0.6 to 1.1 eV too narrow, and can close."], "structure": {"cell": {"a": 8.28, "b": 13.012, "c": 6.256, "beta": 129.57}, "sites": [["Cu", "8f", 0.1658, 0.0321, 0.0598], ["Sn", "4e", 0, 0.393, 0.25], ["Te", "4e", 0, 0.13, 0.25], ["Te", "4e", 0, 0.6313, 0.25]], "relaxed_in": "r²SCAN+rVV10", "starting_structure": "a calculated one from the Alexandria database"}, "values": {"sites": {"Sn": {"isomer_shift_mm_per_s": 3.44, "quadrupole_splitting_mm_per_s": 0.57, "Vzz_1e21_V_per_m2": -6.61, "asymmetry": 0.44, "Vzz_axis": "at 49° to its shortest bond (to Cu)"}}}, "ground_state": {"method": "r²SCAN+rVV10", "program": "dft", "energy_above_hull_meV_per_atom": 116, "magnetic_order": "none"}, "notes_on_the_results": {"notes": ["By Löwdin's projections, Sn's valence shell holds 1.88 s and 2.11 p electrons, of which the p orbital along the axis of Vzz holds 0.76 electrons, and the two across it 0.68 each on average. These counts move charge from anions to cations, so they compare only between sites with like neighbours, and to about 0.03 electron. In our tests an imbalance of under 0.2 electron followed the gradient poorly. In a few test crystals an s electron was worth about +3.6 mm/s of shift, and a p electron −0.4."]}, "run_times": {"this_property": ["r²SCAN+rVV10 single point with electric field gradients (10 atoms, 144 k-points): 29 s on 4 vCPUs (AMD EPYC).", "r²SCAN+rVV10 single point (10 atoms, 144 k-points): 30 s on 4 vCPUs (AMD EPYC).", "Together these used 3.9 vCPU-minutes."]}}